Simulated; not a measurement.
{"formula": "Yb5Pd2", "space_group": "C2/c", "property": "electric field gradients and quadrupole couplings", "method": {"name": "r²SCAN", "program": "our DFT code", "known_error": "In our tests on 74 crystals, 83 quadrupole couplings of various elements lay typically 10% from the measured ones, and within 25% four times in five, though small ones can be far off."}, "notes": ["The gradients are for atoms at rest. Vzz is the tensor's principal value of largest size. A coupling is the size of eQVzz/h, for the isotope's tabulated quadrupole moment Q (Stone, IAEA, INDC(NDS)-0833, 2021). A site's number counts its element's sites in the structure's order.", "Spin–orbit coupling is left out, which can move the gradients at and beside Yb. In our tests it moved some heavy elements' by next to nothing, and Bi's in Bi₂Se₃ by over half.", "The gradient at Pd is what is left of large parts that cancel. In our repeats of gradients over 0.3 × 10²¹ V/m² that passed our other checks, our DFT code's and VASP's sizes differed by over a quarter at 3 of 36 sites of Pd and 12 of 55 of Pt.", "The remaining notes are on the crystal's structure and ground state.", "r²SCAN binds trivalent Yb too weakly, by about 0.6 eV for each Yb atom beyond its usual error, and divalent YbCl₂ by 0.4, in our tests against measurement. It also puts Yb's filled 4f levels too high, which narrows the gap of a compound of divalent Yb or closes it."], "caution": "Some of these results are doubtful; see the notes after them.", "values": {"sites": {"Yb1": {"Vzz_1e21_V_per_m2": null}, "Yb2": {"Vzz_1e21_V_per_m2": null}, "Yb3": {"Vzz_1e21_V_per_m2": null}, "Pd": {"Vzz_1e21_V_per_m2": 4.51, "asymmetry": 0.28, "Vzz_axis": "along c", "isotope": "105Pd", "quadrupole_coupling_size_MHz": 72.0, "highest_NQR_line_MHz": 21.3}}}, "structure": {"cell": {"a": 15.99, "b": 6.431, "c": 7.491, "beta": 97.37}, "sites": [["Yb", "4e", 0, 0.0866, 0.25], ["Yb", "8f", 0.0916, 0.386, 0.9208], ["Yb", "8f", 0.2185, 0.0827, 0.316], ["Pd", "8f", 0.1095, 0.2037, 0.5796]], "relaxed_in": "r²SCAN", "starting_structure": "a calculated one from the Materials Project"}, "ground_state": {"method": "r²SCAN", "program": "our DFT code", "energy_above_hull_meV_per_atom": 0, "magnetic_order": "none"}, "notes_on_the_results": {"notes": ["In 10²¹ V/m², Vzz comes out as −9.5 (asymmetry 0.05) at Yb1, −11.0 (asymmetry 0.40) at Yb2 and +10.8 (asymmetry 0.58) at Yb3. That isn't given as a value, since the f shell may be partly filled, and this calculation can't be relied on for which of its orbitals are filled.", "By Löwdin's projections, Pd's d orbitals hold 9.33 electrons, and dxy + dx²−y² − (dxz + dyz)/2 − dz² is +0.02, with z along the axis of Vzz. These counts move charge from anions to cations, so they compare only between sites with like neighbours, and to about 0.03 electron. A positive imbalance makes Vzz more positive, but uneven p orbitals, which aren't counted, often outweigh it.", "The remaining notes are on the crystal's structure and ground state.", "Spin–orbit coupling takes the ground state's density of states at the Fermi level from 0.84 to 5.55 per eV per atom. So large a change may come from a sharp peak, and is then unreliable."]}, "run_times": {"this_property": ["Our DFT code, r²SCAN single point with electric field gradients, 2 runs (14 atoms): 49 s (240 k-points) and 1.8 min (540 k-points) on 16 vCPUs (AMD EPYC).", "Our DFT code, r²SCAN single point (14 atoms, 240 k-points): 74 s on 16 vCPUs (AMD EPYC).", "Together these used 62 vCPU-minutes."]}}